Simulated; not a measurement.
{"formula": "TeSe2", "space_group": "P2_1", "property": "Seebeck coefficient against doping and temperature", "of": {"carriers": "holes"}, "method": {"name": "Boltzmann equation at a constant relaxation time, on r²SCAN's bands with spin–orbit coupling and without rVV10", "program": "The DFT code and BoltzTraP2 26.3.1", "known_error": "In our tests on 18 doped crystals with gaps under 1 eV in r²SCAN, it missed 76 measured coefficients by 24 μV/K in the median, and nine in ten by under 100. Our checks add no k-points between the lines that a note describes, so a value can occasionally be off by several times what they show, above all where many bands cross near an edge, as in a supercell."}, "notes": ["Each mass is that of one parabolic band with as many holes and the same conductivity or Seebeck coefficient. Those are of the holes alone, and count the undoped crystal's own among them.", "The values without an axis are for grains of all orientations side by side. In so low a symmetry the axes are the conductivity's principal ones, which are found anew at each doping and temperature.", "While one sign of carrier conducts, the coefficient depends on how the relaxation time changes with energy, and not on its length. The second set of values has scattering in proportion to the density of states, which in doped crystals missed measurements by more, nearly always falling short, and sometimes had the wrong sign.", "The highest power factor is sought among the dopings of 10¹⁷ to 10²¹ per cm³ that give the coefficient the carriers' own sign, and leave the Fermi level within 0.5 eV of the gap.", "Doping only moves the Fermi level in the static crystal's bands, which is crude at 10²¹ per cm³. Phonon drag and polarons are left out, and whether the crystal can be so doped or so heated isn't calculated.", "The remaining notes are on the crystal's structure and ground state.", "Without spin–orbit coupling, a narrow gap in r²SCAN+rVV10 of a compound of Sb, Te, Hg or Tl can be too wide as well as too narrow."], "caution": "Some of these results are doubtful; see the notes after them.", "structure": {"cell": {"a": 5.245, "b": 4.15, "c": 8.799, "beta": 102.66}, "sites": [["Te", "2a", 0.0989, 0, 0.2296], ["Se", "2a", 0.2839, 0.8975, 0.8781], ["Se", "2a", 0.489, 0.391, 0.331]], "relaxed_in": "r²SCAN+rVV10", "starting_structure": "a calculated one from the Alexandria database"}, "values": {"net_doping_per_cm3": [1e+18, 1e+19, 1e+20, 1e+21], "seebeck_coefficient_microvolt_per_K": {"300 K": [473, 282, 131, 33], "600 K": [589, 393, 209, 64], "900 K": [450, 447, 258, 92]}, "seebeck_coefficient_with_scattering_by_density_of_states_microvolt_per_K": {"300 K": [395, 204, 63, 8], "600 K": [504, 309, 136, 21], "900 K": [448, 371, 187, 37]}, "seebeck_coefficient_by_axis_microvolt_per_K": {"best conducting": {"300 K": [472, 281, 130, 35], "600 K": [590, 394, 210, 70], "900 K": [481, 451, 262, 101]}, "second": {"300 K": [477, 286, 134, 37], "600 K": [589, 393, 207, 68], "900 K": [394, 440, 250, 93]}, "third": {"300 K": [470, 279, 129, 26], "600 K": [588, 392, 209, 52], "900 K": [457, 446, 259, 76]}}, "conductivity_over_relaxation_time_1e18_per_ohm_m_s": {"300 K": [0.074, 0.73, 6.8, 51], "600 K": [0.066, 0.65, 6.3, 48], "900 K": [0.087, 0.58, 5.6, 43]}, "conductivity_over_relaxation_time_by_axis_1e18_per_ohm_m_s": {"best conducting": {"300 K": [0.1, 0.99, 9.1, 70], "600 K": [0.088, 0.88, 8.4, 66], "900 K": [0.12, 0.79, 7.6, 61]}, "second": {"300 K": [0.061, 0.61, 5.8, 42], "600 K": [0.056, 0.55, 5.4, 39], "900 K": [0.074, 0.49, 4.7, 36]}, "third": {"300 K": [0.061, 0.6, 5.5, 41], "600 K": [0.053, 0.53, 5.0, 38], "900 K": [0.072, 0.47, 4.5, 33]}}, "undoped_seebeck_coefficient_microvolt_per_K": {"600 K": 200, "900 K": 160}, "undoped_seebeck_coefficient_with_scattering_by_density_of_states_microvolt_per_K": {"600 K": 346, "900 K": 280}, "undoped_seebeck_coefficient_by_axis_microvolt_per_K": {"best conducting": {"600 K": 298, "900 K": 219}, "second": {"600 K": 17, "900 K": 52}, "third": {"600 K": 269, "900 K": 193}}, "undoped_conductivity_over_relaxation_time_1e18_per_ohm_m_s": {"600 K": 0.0018, "900 K": 0.059}, "undoped_conductivity_over_relaxation_time_by_axis_1e18_per_ohm_m_s": {"best conducting": {"600 K": 0.0022, "900 K": 0.075}, "second": {"600 K": 0.0017, "900 K": 0.055}, "third": {"600 K": 0.0014, "900 K": 0.048}}, "undoped_carriers_of_each_sign_per_cm3": {"600 K": 1.7e+16, "900 K": 6.4e+17}, "fermi_level_below_the_valence_band_top_eV": {"300 K": [-0.07, -0.01, 0.08, 0.3], "600 K": [-0.21, -0.09, 0.04, 0.29], "900 K": [-0.36, -0.2, -0.01, 0.26]}, "conductivity_mass_in_electron_masses": {"300 K": [0.38, 0.38, 0.41, 0.55], "600 K": [0.43, 0.43, 0.45, 0.59], "900 K": [0.49, 0.49, 0.5, 0.65]}, "seebeck_mass_in_electron_masses": {"300 K": [0.85, 0.88, 1.1, 1.1], "600 K": [1.1, 1.1, 1.1, 1.1], "900 K": [1.1, 1.1, 1.1, 1.1]}, "highest_power_factor_over_relaxation_time_1e10_W_per_m_K2_s": {"300 K": 12, "600 K": 31, "900 K": 48}, "doping_at_that_power_factor_per_cm3": {"300 K": 2e+20, "600 K": 3e+20, "900 K": 4e+20}, "seebeck_coefficient_at_that_power_factor_microvolt_per_K": {"300 K": 109, "600 K": 144, "900 K": 161}, "gap_of_these_bands_eV": 0.87}, "ground_state": {"method": "r²SCAN+rVV10", "program": "dft", "energy_above_hull_meV_per_atom": 28, "magnetic_order": "none"}, "notes_on_the_results": {"notes": ["The undoped crystal's own electrons and holes change the coefficient by 10 μV/K or more up to 10¹⁸ per cm³ at 900 K, and the second set's often at heavier doping and lower temperature too. Those values hang on the gap, and on giving electrons and holes the same relaxation time. r²SCAN usually makes a gap too narrow. HSE06 gives these bands a gap of 1.25 eV.", "The bands have a gap of 0.87 eV, against a gap of 0.95 eV without spin–orbit coupling.", "Within 0.3 eV of their top, the valence bands have maxima at a point near k = (0.4, 0.33, −0.65) (4 valleys, in one spin–orbit branch), at the zone-boundary point k = (0.5, 0.5, −0.5) (one valley, in one spin–orbit branch, 0.08 eV lower), at a point near k = (0.4, 0.33, −0.63) (4 valleys, in one spin–orbit branch, 0.08 eV lower) and at the zone-boundary point k = (0.5, 0.5, −0.5) (one valley, 0.18 eV lower). Here k is in the reciprocal axes of the conventional cell. Valleys with a barrier of under 15 meV between them count as one. Where the coupling parts the spins, a valley that is named for a point may lie beside it. Where two bands cross, the interpolation can make the crossing look like a valley.", "The sums count the calculated bands' states within 1.2 eV of the band edges, with BoltzTraP2's limit on the Fermi function's argument (fd._FD_XMAX) set to 60. For the second set, our script finds the mean squared velocity at each energy in bins of 0.005 meV, on up to eight randomly shifted k-meshes.", "BoltzTraP2 interpolated the bands from 1,715 k-points that symmetry leaves distinct, and misses further points near the edges by about 1 meV. The crystal's lattice planes lie up to 8.6 Å apart, so each k-point near a band edge was put on a line of 12 across the zone, at right angles to those planes. As a check, the sums were repeated with lines of half as many, and with a Fourier series that is smoother from one line to the next, each time with other random shifts. That changes the given tables of Seebeck coefficients and conductivities by 3% or less, with a coefficient's size taken as at least 86 μV/K and at most 500.", "The undoped values hang on the gap, and the coefficient above all on the assumption that electrons and holes have the same relaxation time. At 600 K they hold only for a perfect crystal, since a real one's defects can outnumber so few carriers. At 300 K so few carriers cross the gap that they aren't given.", "The remaining notes are on the crystal's structure and ground state.", "The crystal lies 28 meV per atom above another structure of this formula, one from the Materials Project in space group C2."]}, "run_times": {"this_property": ["r²SCAN single point, 2 runs (6 atoms): 9 s (48 k-points) and 20 s (210 k-points) on 4 vCPUs (AMD EPYC).", "r²SCAN single point with band energies, 4 runs (6 atoms, 48 k-points): from 12 s (bands at 44 k-points) to 26 s (bands at 122 k-points) on 4 vCPUs (AMD EPYC), summing to 75 s.", "r²SCAN+SOC single point with band energies, 3 runs (6 atoms, 48 k-points): from 27 s (bands at 66 k-points) to 44 s (bands at 266 k-points) on 16 vCPUs, summing to 1.7 min.", "r²SCAN+SOC single point with band energies (6 atoms, 48 k-points, bands at 7 k-points): 25 s on 4 vCPUs (AMD EPYC).", "r²SCAN+SOC single point with band energies, 5 runs (6 atoms, 48 k-points): from 3.6 min (bands at 233 k-points) to 6.3 min (bands at 232 k-points) on 4 vCPUs (Intel Xeon), summing to 27 min.", "BoltzTraP2, band interpolation and Boltzmann transport (6 atoms, 18 bands, 1,715 irreducible k-points): 2.4 min on 16 vCPUs (AMD EPYC).", "BoltzTraP2, band interpolation and Boltzmann transport, 2 runs (6 atoms, 18 bands): 57 s (1,715 irreducible k-points) and 94 s (1,295 irreducible k-points) on 4 vCPUs (AMD EPYC).", "BoltzTraP2, band interpolation and search for valleys (6 atoms, 18 bands, 559 irreducible k-points): 29 s on 4 vCPUs (AMD EPYC).", "Together these used 3.2 vCPU-hours."]}}